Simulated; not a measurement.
{"formula": "Sr3CaPt", "space_group": "C2/c", "property": "Bader charges", "method": {"name": "r²SCAN+rVV10, with Bader's analysis of the density", "program": "our DFT code", "known_error": "In our tests on over 100 crystals, our DFT code's and VASP's mean charges of an element differed by 0.01 e in the median, and by about 0.3 e at most, in perchlorates, where our DFT code's match a calculation with all the electrons."}, "notes": ["Sites are numbered by element in the order of the structure's list, and are given only where an element's atoms differ by 0.05 e or more.", "A Bader charge is not an oxidation state: in a salt it's usually smaller, and in an alloy it also counts how the atoms share the space.", "Our own script averages the atoms' charges, and gives any maximum of the density on a bond between two like atoms of a non-metal or metalloid to those atoms.", "Electrons between the atoms, as in an electride, count as an atom's unless the density has a maximum there.", "The values leave out spin–orbit coupling."], "values": {"mean_charges_e": {"Sr": 0.72, "Ca": 0.5, "Pt": -2.66}, "charges_of_unlike_sites_e": {"Sr1": 0.67, "Sr2": 0.82, "Sr3": 0.66}, "mean_basin_volumes_Å3": {"Sr": 38.9, "Ca": 39.3, "Pt": 56.7}}, "structure": {"cell": {"a": 14.49, "b": 8.485, "c": 14.483, "beta": 107.08}, "sites": [["Sr", "8f", 0.1233, 0.2409, 0.1263], ["Sr", "8f", 0.1244, 0.4897, 0.8763], ["Sr", "8f", 0.1266, 0.252, 0.624], ["Ca", "8f", 0.1259, 0.0269, 0.8741], ["Pt", "4c", 0.25, 0.25, 0], ["Pt", "4e", 0, 0.7556, 0.25]], "relaxed_in": "r²SCAN+rVV10", "starting_structure": "a calculated one from the Alexandria database"}, "ground_state": {"method": "r²SCAN+rVV10", "program": "our DFT code", "energy_above_hull_meV_per_atom": 38, "magnetic_order": "none"}, "run_times": {"this_property": ["Our DFT code, r²SCAN+rVV10 single point with Bader charges (20 atoms, 108 k-points): 41 s on 16 vCPUs (AMD EPYC)."]}}